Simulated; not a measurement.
{"formula": "C9H5BrO2", "space_group": "P2_1", "property": "effective masses", "method": {"name": "r²SCAN+rVV10 without spin–orbit coupling or phonons, as the bare bands' conductivity masses, averaged over each edge's carriers at 300 K", "program": "The DFT code and BoltzTraP2 26.3.1"}, "notes": ["A carrier's mass is the harmonic mean over directions.", "The distance to the next band is the least at one k-point, among the states within 0.1 eV of the edge.", "A density-of-states mass gives the effective density of states at 300 K, and can lie under the conductivity mass where a band isn't parabolic.", "Values are capped at 50 mₑ. A heavier mass is only rough, and the interpolation's noise can make it far too light.", "Coordinates of k are in the reciprocal axes of the conventional cell.", "The remaining notes are on the crystal's structure and ground state.", "In a crystal of molecules, the gap in r²SCAN+rVV10 was typically 35 to 45% narrower than by G₀W₀ in our tests."], "caution": "Some of these results are doubtful; see the notes after them.", "structure": {"cell": {"a": 3.82, "b": 5.594, "c": 17.143, "beta": 95.42}, "sites": [["C", "2a", 0.0574, 0, 0.1883], ["C", "2a", 0.1439, 0.1538, 0.1303], ["C", "2a", 0.1529, 0.058, 0.2663], ["C", "2a", 0.1529, 0.9431, 0.3966], ["C", "2a", 0.325, 0.3646, 0.151], ["C", "2a", 0.3346, 0.138, 0.4233], ["C", "2a", 0.3358, 0.2682, 0.2874], ["C", "2a", 0.4216, 0.424, 0.228], ["C", "2a", 0.442, 0.3189, 0.3706], ["H", "2a", 0.0832, 0.3356, 0.8264], ["H", "2a", 0.0626, 0.8018, 0.4328], ["H", "2a", 0.0717, 0.1107, 0.0693], ["H", "2a", 0.3986, 0.1546, 0.486], ["H", "2a", 0.4334, 0.0849, 0.7546], ["O", "2a", 0.0585, 0.8986, 0.3204], ["O", "2a", 0.3875, 0.9992, 0.6084], ["Br", "2a", 0.4459, 0.568, 0.0686]], "relaxed_in": "r²SCAN+rVV10", "starting_structure": "a measured one from the Crystallography Open Database"}, "values": {"electron_mass_mₑ": 3.5, "electron_masses_by_direction_mₑ": {"along b": 1.4, "along a": 7.3, "normal to the ab plane": "over 50"}, "electron_density_of_states_mass_mₑ": 5.6, "effective_density_of_conduction_states_at_300_K_per_cm3": 3.3e+20, "conduction_bottom_at": "zone-boundary point k = (0.5, 0.5, 0)", "distance_to_the_next_conduction_band_eV": 0.0, "hole_mass_mₑ": 22, "hole_masses_by_direction_mₑ": {"along b": 8.0, "at 12° from c": "over 50", "at 12° from the normal to the bc plane": "over 50"}, "hole_density_of_states_mass_mₑ": 15, "effective_density_of_valence_states_at_300_K_per_cm3": 1.4e+21, "valence_top_at": "Γ", "distance_to_the_next_valence_band_eV": 0.03}, "ground_state": {"method": "r²SCAN+rVV10", "program": "dft", "energy_above_hull_meV_per_atom": 294, "magnetic_order": "none"}, "notes_on_the_results": {"notes": ["Electrons, whose edge lies at the zone-boundary point k = (0.5, 0.5, 0): 1.37 mₑ along b, 7.28 along a and 390 normal to the ab plane, with a harmonic mean of 3.45. Their density-of-states mass, with all bands and valleys, is 5.59 mₑ. Two bands meet at the edge, to within 5 meV.", "Holes, whose edge lies at Γ: 8.03 mₑ along b, 110 at 12° from c and 360 at 12° from the normal to the bc plane, with a harmonic mean of 22.0. Their density-of-states mass, with all bands and valleys, is 14.6 mₑ. At the edge's own wavevector, the next band lies 0.21 eV lower. Among the states within 0.1 eV of the edge, that vertical distance falls to about 0.03 eV.", "HSE06 puts the valence top at zone-boundary point k = (0.5, 0, −0.5), so the holes' masses may differ from these.", "The remaining notes are on the crystal's structure and ground state.", "Its volume ends 5% smaller than in the measured structure from which it began. The calculation leaves out thermal and zero-point expansion."], "on_the_method": {"known_error": "We have no test on crystals of molecules or on bands as narrow as its electrons' and holes', whose masses depend strongly on the functional, and whose real carriers often hop as small polarons."}}, "run_times": {"this_property": ["r²SCAN+rVV10 single point with band energies, 5 runs (34 atoms, 24 k-points): from 6 s (bands at 14 k-points) to 44 s (bands at 320 k-points) on 16 vCPUs (AMD EPYC), summing to 1.9 min.", "BoltzTraP2, band interpolation and Boltzmann transport (34 atoms, 6 bands, 226 irreducible k-points): 4 s on 4 vCPUs (AMD EPYC).", "Together these used 31 vCPU-minutes."]}}